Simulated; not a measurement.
{"step": "SiClI2* → SiI2* + Cl*", "face": "NiSi(111)", "about": "Part of a network of reactions for the thermal atomic layer deposition of NiSi on itself. The slab was cut from the crystal at rev-vdW-DF2's lattice (a = 5.156, b = 3.364, c = 5.600 Å), and is 8.2 Å thick, with its lowest 57% of atoms held and Ni and Si outermost. In rev-vdW-DF2 it had the lowest surface energy, by only 1 to 3%, of 39 endings of 9 low-index faces that aren't polar, each in its smallest cell, at chemical potentials midway between those of the film's equilibria with its two neighbouring solids. In rev-vdW-DF2's tests of this slab with Cl, CO and an adatom, a finer k-mesh than the energies' moved an energy of adsorption by up to 0.01 eV (0.8%), a wider cell (where the site was the same) by 0.009 eV (0.7%), and more held layers by 0.03 eV (2.3%), where the percentages are of those energies' mean size.", "method": "Plane-wave PAW DFT in our DFT code. rev-vdW-DF2 made the structures and vibrations, from starts that learned potentials proposed, and r²SCAN+rVV10, optB88-vdW and RPBE are single points on those structures. optB88-vdW is close kin to rev-vdW-DF2, so their agreement shows little, and RPBE has no dispersion, so it binds large fragments too weakly. A star marks what is adsorbed. Each fragment is alone in its cell on a clean face, where a film that grows is crowded and rough. Energies are electronic, with no zero-point energy unless they say so. The slab is Ni42Si48, with its lowest 51 atoms held, in a cell of 1.16 nm² by 25 Å, with a dipole correction. Its k-mesh is 2×2 shifted for structures and 3×3 shifted for energies, which are extrapolated from a Gaussian smearing of 0.2 eV. Each energy had a search for lower electronic states. rev-vdW-DF2's also tested for a magnet, and the other methods have spin only where it found one. Wavenumbers are with the slab held still, so by the reduced mass the stretch of a bond to one of its atoms is too low, by up to about half where that atom is much the lighter. Reactants and products are each at their lowest found, and apart, from runs that aren't among those timed here. Atoms count as bonded within 1.22 times the sum of their covalent radii plus 0.1 Å, and hollows of different stacking aren't told apart.", "search": "The learned potential PET-MAD began 18 scans and 40 guesses with the bonds half made, and refined the lowest, which it also tried at 24 other places. Another learned potential climbed from 32 copies of the lowest tops. DFT tried 1 of the lowest paths, and a lower one may exist. Moves between sites and conformers are taken to be faster than the step. One calculator jumped between all these structures, which is the likely cause of any warning on its trajectory's energy.", "known_errors": ["Against 15 barriers of small molecules on Ru, Rh, Ir and NiAl, derived from measurements (three are those of functionals that match molecular beams, one of them RPBE), the mean absolute error was 0.41 eV (46% of the mean size) in rev-vdW-DF2, 0.50 (55%) in r²SCAN+rVV10, 0.35 (39%) in optB88-vdW and 0.16 (18%) in RPBE. On average rev-vdW-DF2 put the 7 from the gas 0.56 eV (77%) too low, the 5 splittings on the surface 0.29 eV (31%) too low and the 3 recombinations 0.28 eV (22%) too high. In rev-vdW-DF2, 29 differences between them of over 0.2 eV (0.87 on average) were 58% off, and 86% had the right sign. So rev-vdW-DF2 missed our pass mark (0.2 eV and 25%, with differences under 50% off and 85% right in sign). RPBE met it. Trends between faces are barely tested. No measured case had a halogen, a precursor or a large ligand, or was on Mo or a silicide.", "A random 162 steps were searched again on PET-MAD alone, about three times as hard and from another seed. In rev-vdW-DF2 its top was over 0.1 eV lower (about 14% of a typical barrier) in 24, and that much higher in 11. Only 10 of the lower ones were converged saddles that lead to the products, and those were at most 0.5 eV lower.", "As a test of the program alone, VASP made r²SCAN+rVV10 single points on the same structures for 1099 steps of smaller fragments without spin. Its barriers differed from our DFT code's by a mean 0.004 eV (0.6% of their mean size), and by at most 0.03."], "outcome": "The top is a saddle that was converged on DFT's forces, with a negative curvature along its mode. DFT relaxations from its two sides gave the structures before and after it. Those could stop at 0.05 eV/Å, so either may be a shelf and no true minimum.", "top_above_the_reactants_eV": {"rev-vdW-DF2": 0.23, "r²SCAN+rVV10": 0.26, "optB88-vdW": 0.21, "RPBE": 0.21, "range": "0.05 eV, 22% of their mean size (0.05 eV without RPBE)"}, "reaction_energy_eV": {"rev-vdW-DF2": -0.7, "r²SCAN+rVV10": -1.01, "optB88-vdW": -0.63, "RPBE": -0.72, "range": "0.38 eV, 50% of their mean size (0.38 eV without RPBE)", "signs": "agree"}, "rates": {"about": "By transition-state theory, at kT/h over the highest in free energy of the top and the two sides, with no tunnelling, diffusion or count of equivalent paths. Where two fragments meet, a constant is per site, and is to be multiplied by both coverages. The adsorbate's atoms vibrate harmonically on a rigid slab, with imaginary modes and those under 50 cm⁻¹ raised to that, which understates the entropy of what is loosely bound.", "°C": [200, 300, 400], "forward": {"rev-vdW-DF2_zero_point_change_to_the_top_eV": -0.01, "rev-vdW-DF2_prefactor_over_the_top_at_300_°C_per_s": "2.9e+12", "log10_rate_constant_per_s": {"rev-vdW-DF2": [10.1, 10.5, 10.8], "r²SCAN+rVV10": [9.8, 10.3, 10.6], "optB88-vdW": [10.3, 10.7, 11.0], "RPBE": [10.3, 10.7, 11.0], "range": [0.5, 0.4, 0.4], "range_without_RPBE": [0.5, 0.4, 0.4]}}, "backward": {"rev-vdW-DF2_zero_point_change_to_the_top_eV": -0.01, "rev-vdW-DF2_prefactor_over_the_top_at_300_°C_per_s": "3.1e+12", "log10_rate_constant_per_s": {"rev-vdW-DF2": [2.6, 4.4, 5.6], "r²SCAN+rVV10": [-1.0, 1.4, 3.0], "optB88-vdW": [3.5, 5.1, 6.2], "RPBE": [2.7, 4.4, 5.6], "range": [4.5, 3.7, 3.2], "range_without_RPBE": [4.5, 3.7, 3.2]}}}, "in_rev-vdW-DF2": {"apart": {"SiClI2*": "Si to 1 Ni; I to 1 Si", "Cl*": "Cl to 1 Si", "SiI2*": "I to 1 Si; Si to 1 Ni and 3 Si"}, "along_the_path": {"before": {"eV_against_the_top_on_the_structures_mesh": -0.02, "parting_Cl1–Si2_Å": 2.39, "bonded": "Cl to 1 Si; Si to 1 Ni"}, "top": {"eV_against_the_top_on_the_structures_mesh": 0.0, "parting_Cl1–Si2_Å": 2.77, "bonded": "Cl to 1 Si; Si to 1 Ni"}, "after": {"eV_against_the_top_on_the_structures_mesh": -0.54, "parting_Cl1–Si2_Å": 4.12, "bonded": "Cl to 1 Si; Si to 1 Ni and 1 Si; I to 1 Si"}}, "at_the_top": {"bonds_to_the_slab_Å": {"Cl1–Si(s)": [2.19], "Si2–Ni(s)": [2.16]}, "own_bonds_Å": {"Si2–I3": 2.5, "Si2–I4": 2.47}, "bader_charge_e": -0.43, "bader_charges_e": {"Cl1": -0.7, "Si2": 1.07, "I3": -0.4, "I4": -0.41}, "work_function_eV": {"clean": 4.92, "with_it": 4.89}, "d_band_centre_of_the_bonded_atoms_when_clean_eV": -2.02, "largest_move_of_a_slab_atom_Å": 0.12, "wavenumbers_cm-1": "30i 14 24 41 54 63 93 105 136 275 346 406", "structure_Å": "Cl1 0.00 0.00 2.12; Si2 1.38 -2.40 1.96; I3 3.50 -1.60 3.01; I4 0.17 -3.73 3.65; Si(s) 0.54 -0.19 0.01; Ni(s) 1.17 -2.47 -0.19"}}, "notes_on_the_results": {"doubts": ["SiI2* moves an atom of the slab by 0.88 Å, so it doesn't simply lie on the face as that was cut."]}, "run_times": ["a search for a fragment's poses with the learned potential PET-MAD (94 atoms): 598 s on 16 vCPUs (AMD EPYC).", "a search for a step's saddles with the learned potential PET-MAD (94 atoms): 1,657 s on 16 vCPUs (AMD EPYC).", "rev-vdW-DF2 search for a saddle and its ends in our DFT code, with the learned potential PET-MAD choosing the steps (94 atoms): 286 s on 16 vCPUs (AMD EPYC).", "rev-vdW-DF2 relaxation of a slab in our DFT code (90 atoms): 40 s on 16 vCPUs (AMD EPYC).", "rev-vdW-DF2 single point on a slab in our DFT code, with a search for lower electronic states, 3 runs (90 to 94 atoms): 27 to 403 s each on 16 vCPUs (AMD EPYC, Intel Xeon).", "r²SCAN+rVV10 single point on a slab in our DFT code, with a search for lower electronic states, 2 runs (90 to 94 atoms): 126 to 137 s each on 16 vCPUs (AMD EPYC).", "optB88-vdW single point on a slab in our DFT code, with a search for lower electronic states, 2 runs (90 to 94 atoms): 44 to 48 s each on 16 vCPUs (AMD EPYC).", "RPBE single point on a slab in our DFT code, with a search for lower electronic states, 2 runs (90 to 94 atoms): 29 to 58 s each on 16 vCPUs (AMD EPYC, Intel Xeon).", "searches for saddles and their ends with a learned potential, and not DFT (94 atoms): 14 s on one shared H100.", "rev-vdW-DF2 force constants of an adsorbate by finite differences in our DFT code (94 atoms): 373 s on 16 vCPUs (AMD EPYC)."]}